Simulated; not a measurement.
{"formula": "LaFeO3", "space_group": "Pnma", "property": "relaxed structure and ground state", "method": {"name": "r²SCAN0", "program": "dft", "in_general": "The crystal is relaxed with density functional theory in a plane-wave PAW code, using r²SCAN0, a hybrid of r²SCAN with a quarter of exact exchange, with spin. DFT starts from a learned potential's guess (PET-MAD or PET-OMat) where that lies near the starting structure, and from the starting structure too where the guess goes far. A few collinear magnetic orders are tried wherever a moment survives, and the relaxation keeps the starting symmetry unless such an order lowers it. All this is at 0 K, for perfectly ordered crystals, without zero-point energy, spin–orbit coupling, a Hubbard U or long-range dispersion forces. Here r²SCAN relaxes each crystal first and searches its magnetic orders. r²SCAN0 then relaxes it again on a coarser k-mesh, and its energy is corrected to the usual mesh by the change that r²SCAN shows between the two. In HSE06, where we tested it, that leaves an error of about 2 meV per atom in an insulator, and up to 20 in a metal. Where both functionals give a crystal no moments and a gap of over 0.15 eV, and r²SCAN shows that the coarser mesh displaces its structure, that is corrected in the same way."}, "structure": {"cell": {"a": 5.548, "b": 7.822, "c": 5.527}, "sites": [["La", "4c", 0.0307, 0.25, 0.4933], ["Fe", "4a", 0, 0, 0], ["O", "4c", 0.4852, 0.25, 0.5745], ["O", "8d", 0.2171, 0.5398, 0.7178]], "relaxed_in": "r²SCAN0", "starting_structure": "a measured one from the Crystallography Open Database", "before_relaxation": {"space_group": "Pnma", "cell": {"a": 5.565, "b": 7.852, "c": 5.555}, "sites": [["La", "4c", 0.0289, 0.25, 0.4933], ["Fe", "4a", 0, 0, 0], ["O", "4c", 0.486, 0.25, 0.5741], ["O", "8d", 0.2173, 0.5394, 0.7182]]}}, "values": {"volume_Å3_per_atom": 11.99, "density_g_per_cm3": 6.72, "formation_energy_eV_per_atom": -3.028, "band_gap_eV": 5.11, "least_direct_gap_eV": 5.11, "magnetic_order": "antiferromagnetic", "net_spin_moment_μB_per_formula_unit": 0.0, "largest_atomic_spin_moment_μB": 4.05}, "measured": ["Measured at 275 K: a = 5.565 Å, b = 7.852 Å and c = 5.555 Å (Dixon et al., Journal of Solid State Chemistry, 2015; COD 1561805). The relaxed volume is 1.2% smaller. In the measured cell, the relaxed fractional coordinates put every atom within 0.01 Å of its measured place."], "notes_on_the_results": {"notes": ["Relaxed LaFeO₃: space group Pnma, 20 atoms in the primitive cell, 11.99 Å³ per atom, 6.72 g/cm³", "Neighbours: La has 10 O at 2.40 to 3.15 Å [2 more O at 3.27 Å]. Fe has 6 O at 2.00 Å [FeO₆ octahedron]. O1 has 2 Fe at 2.00 Å (156° apart) and 4 La (2 at 2.40 to 2.56 and 2 at 3.06 to 3.15 Å). O2 has 2 Fe at 2.00 Å (157° apart) and 3 La (1 at 2.44, 1 at 2.64 and 1 at 2.78 Å). The shortest La–Fe distance is 3.26 Å, La–La 3.86 Å and Fe–Fe 3.91 Å.", "Formation energy: −3.028 eV per atom, from double hcp La (space group P6_3/mmc), ferromagnetic bcc Fe (space group Im-3m) and O₂ molecules.", "Magnetism: antiferromagnetic, with no net moment. Spins are opposed in all of the Fe–Fe pairs at 3.91 Å and in none at 5.54 Å. The spins form alternating (110) layers, 2.3 Å apart. The pairs that O bridges at over 140° are Fe–O–Fe at 3.91 Å (156 to 157°), all opposed. The moments within atomic spheres, whose radii are about 0.4 of each atom's shortest bond and so grow with it, are Fe ±4.05 μB. r²SCAN searched the magnetic orders from 18 collinear starts, and its best with opposed spins was then relaxed in r²SCAN0, as were parallel spins. In r²SCAN0 it lies 187 meV per Fe below them. In r²SCAN itself, the best order with opposed spins lies 311 meV per Fe below parallel spins. The parallel state has little or no gap there.", "r²SCAN had relaxed the crystal to 12.14 Å³ per atom.", "Band gap (r²SCAN0): 5.11 eV, direct, at the zone-boundary point k = (0, 0.5, 0.5). On this structure r²SCAN's gap is 1.70 eV, and direct. Here k is in the reciprocal axes of the conventional cell."]}, "run_times": {"this_calculation": ["r²SCAN single point, 7 runs (20 atoms): from 13 s (90 k-points, light settings) to 19 s (24 k-points, spin-polarised) on 4 vCPUs, summing to 1.9 min.", "r²SCAN single point, 22 runs (spin-polarised): from 6 s (20 atoms, 90 k-points, light settings) to 29 s (40 atoms, 45 k-points, light settings) on 16 vCPUs, summing to 4.9 min.", "r²SCAN single point (40 atoms, 48 k-points, spin-polarised, light settings): 4 s on one H100 GPU.", "r²SCAN relaxation (20 atoms, 150 k-points, spin-polarised, 5 steps): 12 s on 16 vCPUs (AMD EPYC).", "r²SCAN relaxation (20 atoms, 36 k-points, spin-polarised, 6 steps): 23 s on 4 vCPUs (AMD EPYC 9R45).", "r²SCAN0 single point, 2 runs (20 atoms, 24 k-points, spin-polarised): 44 to 47 s each on 16 vCPUs.", "PBEsol+U single point, 3 runs (20 atoms, 18 k-points, spin-polarised): 10 to 26 s each on 4 vCPUs, summing to 47 s.", "r²SCAN0 single point, 2 runs (20 atoms, 24 k-points, spin-polarised): 2.4 to 6.2 min each on 16 vCPUs.", "PBEsol+U search for the lowest filling of the orbitals (20 atoms, 18 k-points, spin-polarised, light settings): 28 s on 4 vCPUs (Intel Xeon 6975P-C).", "r²SCAN0 relaxation, 2 runs (20 atoms, 24 k-points, spin-polarised, 5 steps): 95 s to 2.2 min each on 16 vCPUs.", "r²SCAN single point with band energies, 4 runs (20 atoms, 150 k-points, spin-polarised): from 16 s (bands at 10 k-points) to 67 s (bands at 92 k-points) on 16 vCPUs, summing to 2.6 min.", "r²SCAN0 single point with band energies (20 atoms, 32 k-points, bands at 2 k-points, spin-polarised): 1.9 min on 16 vCPUs (Intel Xeon).", "Together these used 6.5 vCPU-hours and 4 s of an H100."]}}